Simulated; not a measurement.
{"formula": "UGeS", "space_group": "P4/nmm", "property": "surface energy and work function", "of": {"face": "(1 0 0)", "termination": "half a plane of UGeS, with UGeS at 1.93 Å beneath it as cut"}, "method": {"name": "r²SCAN on a slab", "program": "dft", "known_error": "In our r²SCAN tests on four faces of Fe and Ni, work functions were 0.25 to 1.0 eV too low, and Fe's mean surface energy matched measurement; other magnets' are untested."}, "notes": ["The slab was started in the crystal's magnetic order, and no other was tried at the face.", "Its f electrons can settle in other orbitals than the crystal's, which isn't checked directly. In our tests that moved a metal's surface energy by about 0.1 J/m², and made an oxide's far too high.", "The surface stress is rough: in our test on one face of a metal, it went from 0.8 to 1.9 N/m with the mesh and the thickness.", "The moments are sizes, for each element's outermost atoms, however deep those lie. Each is within a sphere whose radius is about 0.4 of its atom's shortest bond, so a change in that bond at the face changes the value by that alone.", "The cut leaves half of one plane on each side, and a face that ends in a whole plane can have very different values.", "The cut breaks 12.1 U–S (2.81 Å), 6.1 Ge–Ge (2.72 Å) and 6.1 U–Ge (3.13 Å) bonds per nm², for the two new faces together.", "The slab is bare and stoichiometric. A learned potential (PET-OMat) chose its cut and starting positions, from which r²SCAN relaxed it, with its middle held. A reconstruction may have been missed, and no other thickness was tried.", "The values leave out spin–orbit coupling.", "The remaining notes are on the crystal's structure and ground state.", "A partly filled 5f shell has several states in r²SCAN, and a calculation can end in one that is up to 0.1 eV per atom above the lowest, with another gap and another ranking of the magnetic orders. In our tests, r²SCAN's volumes for metals with moments on uranium ran from 4% too small to 7% too large.", "DFT can miss strong correlation in the 5f bands of uranium, so the real states at the Fermi level may be quite different.", "r²SCAN can give a metal moments that are too large, or that the real one lacks, and can choose the wrong order."], "caution": "The crystal's structure or ground state is in some doubt; see the notes after the results.", "values": {"surface_energy_J_per_m2": 1.2, "work_function_eV": 3.98, "tensile_surface_stress_averaged_over_directions_N_per_m": 1.0, "outer_atoms_move_out_from_slab_middle_A": {"U": -0.11, "Ge": -0.1, "S": 0.03}, "moment_within_spheres_of_topmost_atoms_μB": {"U": 2.48}, "their_moment_within_spheres_in_the_crystal_μB": {"U": 2.21}}, "structure": {"origin_choice": 2, "cell": {"a": 3.852, "c": 8.551}, "sites": [["U", "2c", 0.25, 0.25, 0.2881], ["Ge", "2a", 0.75, 0.25, 0], ["S", "2c", 0.25, 0.25, 0.6288]], "relaxed_in": "r²SCAN", "starting_structure": "a calculated one from the Materials Project", "slab": {"atoms": 36, "thickness_A": 11.6, "surface_cell": {"a": 3.85, "b": 17.1, "gamma": 90.0}}}, "ground_state": {"method": "r²SCAN", "program": "dft", "energy_above_hull_meV_per_atom": 0, "magnetic_order": "antiferromagnetic"}, "notes_on_the_results": {"notes": ["Another cut of this face gives 1.2 J/m².", "The remaining notes are on the crystal's structure and ground state.", "The ground state's moments on uranium are the spins alone, without the orbital moments that spin–orbit coupling brings. The real moments on uranium, and their order, may be quite different, and in many such metals they vanish."]}, "run_times": {"this_property": ["The learned potential PET-OMat, first guess at the structure, which DFT may not use (12 atoms): 10 s on 4 vCPUs (AMD EPYC).", "The learned potential PET-OMat, screening and relaxations of candidate slabs, 3 runs (at most 96 atoms): from 50 s (1 face) to 2.3 min (13 faces) on 16 vCPUs (AMD EPYC), summing to 4.1 min.", "r²SCAN relaxation in a fixed cell, 3 runs (spin-polarised, cell with vacuum): from 2.3 min (12 atoms, 100 k-points, 5 steps) to 43 min (36 atoms, 20 k-points, 9 steps) on 16 vCPUs, summing to 85 min.", "r²SCAN relaxation in a fixed cell (36 atoms, 30 k-points, spin-polarised, cell with vacuum, 5 steps): 54 min on 32 vCPUs (AMD EPYC).", "r²SCAN single point, 5 runs (spin-polarised): from 53 s (12 atoms, 900 k-points) to 18 min (36 atoms, 45 k-points, cell with vacuum) on 16 vCPUs, summing to 25 min.", "r²SCAN single point, 2 runs (36 atoms, 60 k-points, spin-polarised, cell with vacuum): 74 to 77 min each on 32 vCPUs (Intel Xeon).", "r²SCAN relaxation in a fixed cell, with its SCF unconverged (36 atoms, 30 k-points, spin-polarised, cell with vacuum): 7.0 min on 16 vCPUs (AMD EPYC).", "r²SCAN single point, with its SCF unconverged, 2 runs (36 atoms, 60 k-points, spin-polarised, cell with vacuum): 24 to 35 min each on 16 vCPUs (AMD EPYC).", "Together these used 158 vCPU-hours.", "These runs were for 4 cuts of its faces together."]}}